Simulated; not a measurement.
{"film": "hydrogenated amorphous silicon, with 10% H", "guest": "Ca", "method": "Plane-wave PAW DFT in our DFT code, at Γ, in fixed periodic cells with one added atom of the guest. Many starts were proposed by a learned potential, and r²SCAN found every structure here, with a cutoff of 330 eV, coarse grids and a held total spin. Energies are single points at those structures, with a free spin and the program's search for lower electronic states, in r²SCAN, r²SCAN+rVV10 and PBEsol at 570 eV, and in HSE06 and DD-PBE0 at 510 eV. (The cutoffs are smooth, and the program's warnings quote their upper ends, 10% higher.) Another method may prefer another site, spin or path than r²SCAN's. DD-PBE0 is PBE0 with 1/ε∞ of exact exchange, here 0.09. A full shell with a wide gap was tested for a magnetic state only in r²SCAN. There is no spin–orbit coupling, and no thermal or zero-point term. A cell's highest filled and lowest empty Kohn–Sham levels are given where they lie at the guest, shifted for its images, which can put them outside the gap.", "cells": "The film is modelled by 6 periodic cells, with no surface, which were chosen from 20 for a low energy, a wide gap and few dangling bonds. First learned NEP potentials quenched them from the melt at a median rate of about 20 K/ps and a chosen density, with springs against gas molecules, and the learned PET-MAD-S 1.6 annealed those. r²SCAN, in an earlier build of our DFT code, then aged each by keeping whichever of over 100 local disturbances lowered it, and r²SCAN+rVV10 relaxed it to zero stress. This record uses 3 of them.", "check_against_measurements": "We found no measured energy of solution or charge level to check these against. Ten ions' bonds in silica, two silicate glasses and As₂Se₃ were a mean of 3.7% from those in X-ray absorption, and mostly too long, which missed our mark of 3%. The measured ions have compensating charges nearby, which these lack, and six are in a glass of another composition.", "known_errors": "Cells scatter by a median 0.14 eV, and in 10 trials another seed's first search moved the stablest energy by a mean of 0.15 eV (each about 6% of a typical one), and at worst by 0.65 eV. In cells four times as large, 9 energies at charge +1 moved by a mean of 0.02 eV (about 1%), 16 at +2 by 0.10 eV (2%), and 10 at higher charges by 0.25 eV (5%), and at worst by 0.53 eV. About a tenth of charged sites have a potential that is centred away from the guest, and can be further off. VASP's r²SCAN, at the same structures, differed from 21 energies of solution by a mean of 0.04 eV (1.5%). A search twice as hard found a site over 0.1 eV lower for 16 of 81 charges, and ended that much higher for 3. Real films have rarer and deeper sites, and other defects, than a few small cells do, and their density may differ.", "film_alone": {"atoms_in_a_cell": {"H": 12, "Si": 108}, "density_g_per_cm3": 2.16, "r²SCAN_permittivity_at_Γ_as_a_median_of_three_cells": {"static": 11.52, "optical": 11.04}, "gap_at_Γ_eV": {"r²SCAN": 1.27, "r²SCAN+rVV10": 1.26, "PBEsol": 1.04, "HSE06": 1.65, "DD-PBE0": 1.51}}, "definitions": "An energy of solution is that of moving one atom from its own crystal (fcc Ca, relaxed in each semilocal method on a dense mesh), or from the vacuum, to the lowest site found in a cell. Any electrons go to or from the middle of that method's gap. A real contact sets another Fermi level, and each eV higher adds the charge × 1 eV, so a negative energy needn't mean that the metal dissolves. A charge is the whole cell's, and needn't be the guest's oxidation state. Its images are corrected by Kumagai and Oba's scheme. Charges from 0 to +2 were tried. A learned potential relaxed over 100 starts in a cell, in its voids and its bonds, and at each charge r²SCAN relaxed the lowest few and some others. The guest replaces no atom, so a slow reaction with the film could end lower. A charge has values only if r²SCAN leaves no loose electron, hole or spin in the film in at least half of the cells, though the film's own bonds may take up or give a pair of electrons. A level under 0 or over the gap lies in a band. Two of the film's atoms count as bonded up to 0.33 Å over their covalent radii's sum, unless both are Si, Ge, B or P and they share two or more N, O or C neighbours. A bond is listed as broken or made only if their distance also changes by over 0.5 Å, and a metal's contacts with metals, Si or Ge aren't listed.", "stablest_charge_at_mid-gap": {"r²SCAN": "0", "r²SCAN+rVV10": "0", "PBEsol": "0", "HSE06": "0", "DD-PBE0": "0"}, "its_mean_energy_of_solution_eV": {"from_its_crystal": {"r²SCAN": -1.64, "r²SCAN+rVV10": -1.83, "PBEsol": -1.65}, "from_the_free_atom": {"r²SCAN": -3.75, "r²SCAN+rVV10": -4.06, "PBEsol": -3.76, "HSE06": -3.22, "DD-PBE0": -3.28}}, "mean_charge_levels_over_the_valence_edge_eV": {"r²SCAN": {"+2/0": 0.49}, "r²SCAN+rVV10": {"+2/0": 0.47}, "PBEsol": {"+2/0": 0.34}, "HSE06": {"+2/0": 0.7}, "DD-PBE0": {"+2/0": 0.59}}, "methods_agree_on": {"the_stablest_charge": true, "the_sign_from_its_crystal": true, "the_sign_from_the_free_atom": true}, "by_charge": {"0": {"mean_from_its_crystal_eV": {"r²SCAN": -1.64, "r²SCAN+rVV10": -1.83, "PBEsol": -1.65}, "mean_from_the_free_atom_eV": {"r²SCAN": -3.75, "r²SCAN+rVV10": -4.06, "PBEsol": -3.76, "HSE06": -3.22, "DD-PBE0": -3.28}, "r²SCAN_lowest_sites": {"cell 1": {"from_its_crystal_eV": -1.9, "film's_bonds_changed": {"broken": {"Si–H": 1, "Si–Si": 1}, "made": {"Si–H": 1}}, "neighbours_Å": "H 2.27, H 2.32, H 2.34, H 2.36, Si 3.02, Si 3.28, Si 3.40", "cell's_moment_μB": 0, "atoms_within_3.6_Å_of_the_guest_xyz": "H 0.81 -0.70 -1.99; H 1.32 1.64 -0.98; H 0.04 -2.25 0.62; H -1.11 1.33 1.60; Si -2.05 0.51 -2.16; Si 0.10 1.78 2.45; Si 1.76 0.14 2.76; Si 1.42 -2.93 0.62; Si 2.92 -1.22 1.23; Si 2.23 2.74 -0.45"}, "cell 2": {"from_its_crystal_eV": -0.94, "film's_bonds_changed": {"broken": {"Si–Si": 1}}, "neighbours_Å": "Si 2.83, Si 2.94, Si 3.02, Si 3.03, Si 3.05, Si 3.16, Si 3.29, Si 3.35, Si 3.46", "cell's_moment_μB": 0, "atoms_within_3.6_Å_of_the_guest_xyz": "Si 0.56 2.54 1.11; Si 0.86 -2.48 -1.32; Si -2.06 0.03 2.20; Si 2.92 0.50 0.63; Si 2.49 -1.73 0.30; Si 0.34 1.50 -2.76; Si 0.20 -1.00 -3.13; Si -2.34 -2.09 1.15; Si 1.14 2.97 -1.11; Si -0.01 -0.53 3.41; Si -0.88 -3.43 -0.15"}, "cell 3": {"from_its_crystal_eV": -2.09, "film's_bonds_changed": {"broken": {"Si–Si": 2}, "made": {"Si–Si": 1}}, "neighbours_Å": "H 2.41, H 2.58, H 2.60, Si 2.99, Si 3.19, Si 3.26", "cell's_moment_μB": 0}}}, "+1": {"mean_from_its_crystal_eV": {"r²SCAN": -1.33, "r²SCAN+rVV10": -1.51, "PBEsol": -1.25}, "mean_from_the_free_atom_eV": {"r²SCAN": -3.44, "r²SCAN+rVV10": -3.74, "PBEsol": -3.36, "HSE06": -2.91, "DD-PBE0": -2.92}, "r²SCAN_lowest_sites": {"cell 1": {"charge_correction_in_that_eV": 0.2, "film's_bonds_changed": {"broken": {"Si–H": 1, "Si–Si": 2}, "made": {"Si–H": 1, "Si–Si": 1}}, "neighbours_Å": "H 2.26, H 2.27, H 2.29, H 2.33, Si 2.96, Si 3.09, Si 3.11", "cell's_moment_μB": 1.0, "guest's_Hirshfeld_moment_μB": 0.1, "atoms_within_3.6_Å_of_the_guest_xyz": "H 0.92 1.71 -1.16; H 0.37 -0.77 -2.10; H -1.92 0.25 -1.22; H -0.32 -2.25 0.50; Si -0.13 1.73 2.39; Si 1.46 0.00 2.73; Si 2.57 -1.31 1.14; Si 1.02 -2.98 0.51; Si 1.85 2.77 -0.58; Si 1.41 -1.51 -2.93"}, "cell 2": {"from_its_crystal_eV": -1.04, "charge_correction_in_that_eV": 0.18, "film's_bonds_changed": "none", "neighbours_Å": "Si 2.91, Si 2.98, Si 3.00, Si 3.10, Si 3.13, Si 3.16, Si 3.25, Si 3.30", "cell's_moment_μB": 1.0, "guest's_Hirshfeld_moment_μB": 0.08, "atoms_within_3.6_Å_of_the_guest_xyz": "Si 1.00 2.47 1.18; Si -1.83 -0.08 2.36; Si 1.06 -2.53 -1.21; Si 0.64 1.44 -2.67; Si 2.98 0.56 0.77; Si 2.61 -1.73 0.42; Si 0.47 -1.06 -3.03; Si -2.09 -2.20 1.30; Si 1.47 2.96 -1.07; Si -0.65 -3.52 -0.03"}, "cell 3": {"from_its_crystal_eV": -1.67, "charge_correction_in_that_eV": 0.23, "film's_bonds_changed": {"broken": {"Si–Si": 5}, "made": {"Si–Si": 4}}, "neighbours_Å": "H 2.47, H 2.50, H 2.51, H 2.60, H 2.65, Si 3.14, Si 3.29", "cell's_moment_μB": 1.0, "atoms_within_3.6_Å_of_the_guest_xyz": "H -1.03 -1.91 -1.19; H -0.77 0.82 2.23; H 0.54 -2.19 1.09; H 0.77 -1.20 -2.17; H -1.70 -0.92 1.82; H -2.51 0.82 0.53; H 0.53 2.71 -0.23; Si 2.93 0.91 -0.65; Si -0.73 2.95 -1.03; Si -2.53 -1.69 -1.10; Si -0.92 1.40 -2.83; Si 0.60 -0.29 -3.36; Si -2.62 2.29 0.19; Si -2.81 -1.74 1.19"}}}, "+2": {"mean_from_its_crystal_eV": {"r²SCAN": -1.35, "r²SCAN+rVV10": -1.52, "PBEsol": -1.29}, "mean_from_the_free_atom_eV": {"r²SCAN": -3.45, "r²SCAN+rVV10": -3.75, "PBEsol": -3.4, "HSE06": -2.98, "DD-PBE0": -2.96}, "r²SCAN_lowest_sites": {"cell 1": {"from_its_crystal_eV": -1.22, "charge_correction_in_that_eV": 0.63, "film's_bonds_changed": {"broken": {"Si–H": 1, "Si–Si": 1}, "made": {"Si–H": 1, "Si–Si": 1}}, "neighbours_Å": "H 2.23, H 2.25, H 2.32, H 2.36, Si 3.02, Si 3.11, Si 3.29", "cell's_moment_μB": 0, "atoms_within_3.6_Å_of_the_guest_xyz": "H 0.76 1.73 -1.18; H 0.25 -0.86 -2.06; H -2.00 0.18 -1.17; H -0.41 -2.27 0.50; Si 1.30 -0.23 2.72; Si 2.50 -1.46 1.14; Si 0.89 -3.07 0.51; Si 0.20 1.84 2.72; Si 1.74 2.75 -0.58; Si 1.28 -1.60 -2.91"}, "cell 2": {"from_its_crystal_eV": -1.16, "charge_correction_in_that_eV": 0.61, "film's_bonds_changed": "none", "neighbours_Å": "H 2.33, H 2.36, Si 3.12, Si 3.14, Si 3.18, Si 3.22, Si 3.23, Si 3.26, Si 3.31", "cell's_moment_μB": 0}, "cell 3": {"from_its_crystal_eV": -1.66, "charge_correction_in_that_eV": 0.66, "film's_bonds_changed": {"broken": {"Si–Si": 4}, "made": {"Si–Si": 4}}, "neighbours_Å": "H 2.46, H 2.47, H 2.50, H 2.60, H 2.64, H 2.67, Si 3.20, Si 3.29", "cell's_moment_μB": 0, "atoms_within_3.6_Å_of_the_guest_xyz": "H -0.98 -1.89 -1.23; H -0.72 0.83 2.21; H 0.59 -2.19 1.06; H -1.64 -0.92 1.79; H 0.83 -1.19 -2.20; H -2.48 0.82 0.54; H 0.53 2.67 -0.23; Si -0.72 2.94 -1.03; Si 2.97 0.94 -0.71; Si -2.49 -1.70 -1.13; Si -0.90 1.40 -2.84; Si 0.63 -0.28 -3.38; Si -2.74 -1.75 1.17; Si -2.60 2.29 0.20"}}}}, "doubts": ["Some of these results are doubtful; see the notes after them."], "notes_on_the_results": {"doubts": ["No lower charge than the stablest was tried.", "At charge 0 in cell 3, the film ends 0.25 eV lower in r²SCAN once the guest is taken out again, and that gain isn't counted.", "At charge +1 in cell 1, the film ends 0.20 eV lower in r²SCAN once the guest is taken out again, and that gain isn't counted.", "At charge +1 in cell 3, in r²SCAN, r²SCAN+rVV10 and PBEsol, an electron lies in the film, away from the guest.", "At charge +1 in cell 3, in HSE06 and DD-PBE0, much of the spin lies in the film, away from the guest.", "At charge +1 in cell 3, the film ends 1.07 eV lower in r²SCAN once the guest is taken out again, and that gain isn't counted.", "At charge +1, the cells' sites rank quite differently in PBEsol than in r²SCAN, so the mean there is probably too high, and its levels unsure.", "At charge +2 in cell 1, the film ends 0.20 eV lower in r²SCAN once the guest is taken out again, and that gain isn't counted.", "At charge +2 in cell 3, the film ends 1.07 eV lower in r²SCAN once the guest is taken out again, and that gain isn't counted."]}, "run_times": ["the guest's starting places, by geometry alone, 3 runs: 16 to 17 s each on 4 vCPUs (Intel Xeon).", "relaxations with a learned potential, and not DFT, 18 runs (121 atoms): 3 to 23 s each on one shared H100.", "relaxations at each charge, in r²SCAN at the searches' cutoff, in our DFT code, 3 runs (121 atoms): 1,653 to 2,631 s each on 8 vCPUs (Intel Xeon).", "single points in r²SCAN, then r²SCAN+rVV10, then PBEsol, with the search for lower states, in our DFT code, 12 runs (120 to 121 atoms): 88 to 663 s each on 8 vCPUs (AMD EPYC, AMD EPYC 9755, Intel Xeon).", "single points in HSE06, then DD-PBE0, with the search for lower states, in our DFT code, 3 runs (120 atoms): 24 to 35 s each on one H200.", "relaxations of the film with the guest taken out, in r²SCAN at the searches' cutoff, in our DFT code, 3 runs (120 atoms): 1,892 to 4,428 s each on 4 vCPUs (AMD EPYC 9755, Intel Xeon).", "single points in r²SCAN, with the search for lower states, in our DFT code, 2 runs (120 atoms): 205 to 211 s each on 8 vCPUs (AMD EPYC 9755).", "single points in HSE06, then DD-PBE0, with the search for lower states, in our DFT code, 9 runs (121 atoms): 22 to 46 s each on one H100.", "the free atom in r²SCAN, in our DFT code (1 atoms): 54 s on 8 vCPUs (AMD EPYC).", "the free atom in r²SCAN+rVV10, in our DFT code (1 atoms): 56 s on 8 vCPUs (AMD EPYC).", "the free atom in PBEsol, in our DFT code (1 atoms): 7 s on 8 vCPUs (AMD EPYC).", "the free atom in HSE06, in our DFT code (1 atoms): 33 s on 8 vCPUs (AMD EPYC).", "the free atom in DD-PBE0, in our DFT code (1 atoms): 66 s on 8 vCPUs (AMD EPYC).", "the guest's own crystal, relaxed in r²SCAN, in our DFT code (1 atoms): 35 s on 8 vCPUs (AMD EPYC).", "the guest's own crystal, relaxed in r²SCAN+rVV10, in our DFT code (1 atoms): 47 s on 8 vCPUs (AMD EPYC).", "the guest's own crystal, relaxed in PBEsol, in our DFT code (1 atoms): 14 s on 8 vCPUs (AMD EPYC)."]}